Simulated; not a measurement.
{"formula": "K3Cd2SbO6", "space_group": "C2/m", "property": "point defect", "of": {"defect": "Sb vacancy"}, "method": {"name": "DD-RSH-CAM supercell at one k-point, with the atoms held where r²SCAN left them after a search in PBEsol, and corrected for its size", "program": "Our DFT code for the hybrid's energies, with VASP 6.6.1 for the search and the defect's orbitals, our DFT code for the band gap and the permittivities, and pydefect 0.10.1 for the correction", "known_error": "This sort of defect wasn't checked systematically, but donors' levels deeper than 0.1 eV were 0.4 eV from measured ones on average, and anion vacancies' 0.2 eV. Those checks against measurement, and any on this hybrid's levels in the notes, took its energies from VASP, and weren't repeated with our DFT code's, which are used here."}, "notes": ["Charges from +3 to −5 were calculated, in a supercell of 60 atoms whose images lie 9.8 Å apart. There, at one mean-value k-point, away from Γ, VASP relaxed 77 defect structures with PBEsol, and then, with r²SCAN, the best at each charge that the defect held. A relaxation stops, often at its first step in the second functional, once it is predicted to gain under 4 meV more in the first or 8 meV in the second, and that gain is counted. One that runs out of steps may have up to 50 meV left. The size correction (after Kumagai and Oba) uses a static permittivity of 7.8 to 11.8 by axis.", "Only the nearest neighbours are listed, so longer bonds may be left out.", "In our tests on nine oxides of Zn, Cd or main-group metals, DD-RSH-CAM's gap was always wider than the measured one, by 0.7 eV on average. So this gap may be too wide, and levels may lie nearer one edge or both than is given.", "The remaining notes are on the crystal's structure and ground state.", "The gap of an oxide of Zn, Cd, In or tetravalent Sn in r²SCAN is often half the real one."], "caution": "Some of these results are doubtful; see the notes after them.", "values": {"host_band_gap_eV": 4.9, "stable_charges": null, "transition_levels": [{"charges": "+3/0", "above_valence_band_eV": null, "below_conduction_band_eV": null}, {"charges": "0/-1", "above_valence_band_eV": null, "below_conduction_band_eV": null}, {"charges": "-1/-2", "above_valence_band_eV": null, "below_conduction_band_eV": null}, {"charges": "-2/-4", "above_valence_band_eV": null, "below_conduction_band_eV": null}, {"charges": "-4/-5", "above_valence_band_eV": 4.43, "below_conduction_band_eV": 0.48}]}, "structure": {"cell": {"a": 5.797, "b": 10.029, "c": 6.353, "beta": 107.64}, "sites": [["K", "2a", 0, 0, 0], ["K", "4g", 0, 0.324, 0], ["Cd", "4h", 0, 0.1659, 0.5], ["Sb", "2d", 0, 0.5, 0.5], ["O", "4i", 0.2735, 0, 0.6895], ["O", "8j", 0.2084, 0.3542, 0.6859]], "relaxed_in": "r²SCAN", "starting_structure": "a calculated one from the Alexandria database"}, "ground_state": {"method": "r²SCAN", "program": "our DFT code", "energy_above_hull_meV_per_atom": 0, "magnetic_order": "none"}, "notes_on_the_results": {"notes": ["VASP then ran DD-RSH-CAM on eight of the defect's structures and on the perfect cell, with the atoms held. Those are the states that were stable in r²SCAN or might become so. The valence-band top is the perfect cell's highest level, moved by r²SCAN's step from its k-point to the true top, and the gap of 4.9 eV is DD-RSH-CAM's by our DFT code. These values leave out spin–orbit coupling, which hardly changes the ground state's gap. DD-RSH-CAM's share of exact exchange falls from 100% at short range to 28% at long range, which is the inverse of the crystal's electronic permittivity, and is half way between at 0.3 Å. Our DFT code then ran each of VASP's DD-RSH-CAM supercells again, with its own PAW files, starting from VASP's spins, and sought no other spin. The hybrid's energies and forces, the potentials for its size corrections and the perfect cell's levels are all our DFT code's. VASP's runs give only the shapes and heights of the defect's orbitals, which decide whether a state counts, and the atoms' shares of the spin.", "A hybrid can put a charge's structures and spins in another order than r²SCAN does, and tends to favour bonds between anions. So any other one that r²SCAN had relaxed was to be repeated too, if by r²SCAN's differences of energy it would come within 0.2 eV of being stable in DD-RSH-CAM, within 0.5 eV at a charge that DD-RSH-CAM hadn't yet run, or within 0.8 eV where it has more such bonds than r²SCAN's choice. That added two runs, at a charge of −1 and −3, but none of them changes the stable states. Two further states at a charge of +1 and −3 were left out, since r²SCAN holds their carriers only loosely. One of them may be stable all the same.", "As the Fermi level rises through the gap, the defect's charge seems to go from +3 to 0, then −1, then −2, then −4, then −5. (+3/0) isn't settled: at a charge of +1, a further electron may well be held like the one before it, but this method can't show by how much. The charge of 0 may not be stable at all, since the state at a charge of +1 may lie lower. (0/−1) isn't settled, and came out 2.70 eV above the valence-band top and 2.20 eV below the conduction-band bottom. (−1/−2) isn't settled, and came out 3.37 eV above the valence-band top and 1.53 eV below the conduction-band bottom. (−2/−4) isn't settled: at a charge of −3, a further hole may well be held like the one before it, but this method can't show by how much. Whatever that state's energy, the charges −2 and −4 cross 3.60 eV above the valence-band top and 1.31 eV below the conduction-band bottom. The charge of −2 may not be stable at all, since the state at a charge of −3 may lie lower. (−4/−5) lies 4.43 eV above the valence-band top and 0.48 eV below the conduction-band bottom.", "Counting from the valence-band top, the study from r²SCAN's energies, in HSE06's gap of 3.3 eV, has (+3/0) unsettled at 0.65 eV; (0/−1) at 1.76 eV; (−1/−2) at 2.18 eV; (−2/−4) unsettled at 2.38 eV. That puts (0/−1) 1.57 eV and (−1/−2) 1.14 eV below HSE06's conduction-band bottom. That study's energy at a charge of −4 isn't plain r²SCAN's, whose self-interaction tends to spread a carrier. The trapped hole's energy is taken from its orbital, as calculated in the same structure without that carrier. Not all of that study's levels are settled.", "At a charge of −5, its 6 nearest O (at first 2.03 Å away) move about 0.55 Å outwards. At a charge of −4, with one unpaired electron and 85% of the atoms' spin on one O, its 6 nearest O (at first 2.03 Å away) move about 0.5 Å outwards. At a charge of −2, with one unpaired electron and 63% of the atoms' spin on one O, one O atom nearby moves 1.7 Å, and then has 1 O at 1.41 Å. At a charge of −1, one O atom nearby moves 1.9 Å, into the empty site, and then has 2 O at 1.46 to 1.50 Å. At a charge of 0, with one unpaired electron and 82% of the atoms' spin on one O, one O atom nearby moves 2.5 Å, into the empty site, and then has 2 O at 1.40 to 1.43 Å.", "At a charge of +2, DD-RSH-CAM leaves a force of 3.4 eV/Å, net of any in the perfect cell, on an atom of a localised state that misses being stable by 0.20 eV, so that state might gain up to some tenths of an eV by relaxing. With self-interaction taken out, the study in r²SCAN traps a hole 3.39 eV from the valence-band top, at a charge of −4. Methods can differ by half an eV or more on such a carrier, even on one structure.", "At a charge of −3 or above, the vacancy's holes can bond the anions around it in many ways. So further starting structures brought those anions together, or moved one towards the empty site. The most promising new structures, if any, were also relaxed in r²SCAN, and count where it finds them clearly lower. A still lower one isn't ruled out. At a charge of −5 the correction for the cell's size is 4.6 eV. It takes the charge as a point, and hasn't been tested here at so high a charge, so what rests on that state is less sure than usual.", "These further numbers aren't settled. By DD-RSH-CAM's own states, at +3, +2, 0, −1, −2, −4 and −5, (+3/0) lies 2.01 eV above the valence-band top.", "The study in r²SCAN has these doubts, which the hybrid hasn't tested. With the Fermi level at the conduction-band bottom, Cd on Sb's site and a distant vacancy of Cd together cost 3.6 eV less, so there this vacancy may turn into such a pair."]}, "run_times": {"this_property": ["Our DFT code, r²SCAN DFPT permittivity and Born charges with their ground state (12 atoms, 100 k-points, further k-points of its own for the field's response): 4 s on one H100 GPU.", "Our DFT code, RPA@r²SCAN dielectric matrix at one q-point with its ground state (12 atoms, 3 k-points, 734 empty bands, 150 eV screening cutoff): 14 s on 16 vCPUs (Intel Xeon).", "Our DFT code, DD-RSH-CAM single point (12 atoms, 63 k-points): 3.6 min on 16 vCPUs (Intel Xeon).", "Our DFT code, DD-RSH-CAM's screened stand-in single point with band energies (12 atoms, 63 k-points, bands at 4 k-points): 76 s on 16 vCPUs (Intel Xeon).", "Our DFT code, r²SCAN single point (12 atoms, 60 k-points): 20 s on 4 vCPUs (Intel Xeon Platinum 8259CL).", "Our DFT code, HSE06 single point with band energies (12 atoms, 63 k-points, bands at 4 k-points): 2.4 min on 16 vCPUs (Intel Xeon).", "Our DFT code, r²SCAN single point with band energies (12 atoms, 5×5×5 k-mesh, bands at 4 k-points): 20 s on 4 vCPUs (Intel Xeon).", "Our DFT code, r²SCAN DFPT Γ-point phonons, permittivity and Born charges with their ground state (12 atoms, 100 k-points, further k-points of its own for the field's response): 39 s on 16 vCPUs (Intel Xeon).", "pydefect, finite-size charge corrections, 107 runs: 1 to 5 s each on 4 vCPUs, summing to 4.2 min.", "pydefect, finite-size charge corrections, 3 runs: 2 to 4 s each on 16 vCPUs (AMD EPYC), summing to 9 s.", "Our DFT code, DD-RSH-CAM single point of a supercell, 10 runs (1 k-point): from 2.4 min (60 atoms) to 27 min (59 atoms, spin-polarised) on 4 vCPUs (Intel Xeon), summing to 2.4 h.", "Our DFT code, DD-RSH-CAM single point of a supercell (59 atoms, 1 k-point): 2.1 min on 16 vCPUs (Intel Xeon).", "Its runs, timed or not, include those on the perfect crystal, and the semilocal search for the defect's structures."]}}